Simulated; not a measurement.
{"formula": "Ni0.125Cu0.875WO4", "space_group": "P2/c", "property": "random alloy", "of": {"alloy": "Ni1-xCuxWO4", "x": 0.875}, "method": {"name": "r²SCAN+U (U = 2.4 eV on Ni and 3 eV on W) on a special quasirandom cell of 96 atoms, at 0 K and without the entropy of mixing; the gap is HSE06's without spin–orbit coupling, from that cell's highest filled level to its lowest empty one", "program": "The DFT code, and icet 4.0 for the arrangement", "known_error": "In our tests on 44 magnetic insulators of 3d metals, HSE06 missed the measured gap, mostly an edge of absorption, by 0.7 eV on average, and was usually too wide."}, "notes": ["The gap is that of one small arrangement, whose outermost levels may lie on a few atoms, so it can differ in a larger cell.", "In our tests two codes' mixing energies differed by up to 1.3 meV per atom, which here would be 0.07 eV in the interaction parameter.", "r²SCAN+U can choose the wrong magnetic order for an end member, or give one to a crystal that really has none.", "The cell holds only 2 Ni atoms, so it is a rough stand-in for a random alloy.", "The distances are means over each shared site's 6 nearest atoms in the structure that is given, and leave out any bond that the cell has formed since.", "The formation energy is relative to fcc Cu, Ni's fitted energy, W's fitted energy and O₂'s fitted energy.", "r²SCAN binds monovalent Cu in oxides too weakly against divalent Cu and the metal, by about 0.1 eV for each Cu atom in our test against measurement. So it makes Cu₂O unstable against CuO and Cu, though the real one is stable."], "caution": "Some of these results are doubtful; see the notes after them.", "values": {"band_gap_eV": 3.25, "mixing_energy_meV_per_atom": 4.7, "interaction_parameter_eV_per_shared_site": 0.257, "formation_energy_eV_per_atom": -1.761, "net_spin_moment_μB_per_atom": 0.0, "mean_sizes_of_spin_moments_in_atomic_spheres_μB": {"Cu": 0.69, "Ni": 1.7}, "density_g_per_cm3": 7.8, "volume_Å3_per_atom": 11.03, "volume_above_vegards_law_percent": 0.1, "mean_lengths_of_the_given_structures_bonds_Å": {"Ni–O": 2.09, "Cu–O": 2.11}}, "structure": {"cell": {"a": 4.687, "b": 5.826, "c": 4.885, "beta": 92.52}, "sites": [[{"Ni": 0.125, "Cu": 0.875}, "2e", 0, 0.1573, 0.25], ["W", "2f", 0.5, 0.6739, 0.25], ["O", "4g", 0.2414, 0.1319, 0.5852], ["O", "4g", 0.2838, 0.3942, 0.0625]], "relaxed_in": "r²SCAN+U", "starting_structure": "one between the relaxed NiWO4 and CuWO4, both begun in the structure of NiWO4, which is a measured one from the Crystallography Open Database"}, "ground_state": {"method": "r²SCAN+U", "program": "dft", "energy_above_hull_meV_per_atom": 11}, "notes_on_the_results": {"notes": ["The cell didn't keep the structure that is given, since it was strained by 6%, so its values are those of a distorted form.", "Among measured and predicted phases the hull is of WO3 (Pbcn), CuO (C2/c) and NiWO4 (P2/c), and lies 6 meV per atom below the end members in this structure, from which the mixing energy is taken.", "The cell's spins were started in the antiferromagnetic order that was found for CuWO4. No other start was tried, so a lower state may exist, and a real alloy's spins may be disordered. The mixing energy is taken from each end member's own lowest state, which for NiWO4 is antiferromagnetic.", "The search for the arrangement kept half of the Cu atoms on the sites of each direction of spin, as a random alloy has them on average.", "The structure is the supercell's average, in NiWO4's symmetry, and the atoms lie up to 0.16 Å from its sites. A learned potential took the relaxation's first steps, and DFT finished it."]}, "run_times": {"this_property": ["r²SCAN+U single point, 15 runs: from 8 s (12 atoms, 72 k-points, light settings) to 84 s (24 atoms, 150 k-points, spin-polarised) on 4 vCPUs, summing to 5.2 min.", "r²SCAN+U single point, 7 runs (spin-polarised): from 7 s (24 atoms, 36 k-points, light settings) to 9.8 min (96 atoms, 48 k-points) on 16 vCPUs, summing to 11 min.", "r²SCAN+U relaxation (12 atoms, 72 k-points, spin-polarised, 7 steps): 41 s on 4 vCPUs (Intel Xeon Platinum 8488C).", "r²SCAN+U relaxation (96 atoms, 12 k-points, spin-polarised, 3 steps): 2.8 min on 16 vCPUs (Intel Xeon).", "r²SCAN+U single point with band energies, 3 runs (24 atoms, spin-polarised): from 61 s (150 k-points, bands at 26 k-points) to 69 s (24 k-points, bands at 15 k-points) on 4 vCPUs, summing to 3.3 min.", "r²SCAN+U single point with band energies, 3 runs (96 atoms, 48 k-points, spin-polarised): from 12 min (bands at 37 k-points) to 18 min (bands at 15 k-points) on 16 vCPUs (Intel Xeon), summing to 44 min.", "r²SCAN+U+SOC single point with band energies (24 atoms, 24 k-points, bands at 15 k-points): 99 s on 16 vCPUs (AMD EPYC).", "The learned potential PET-MAD, first guess at the structure, which DFT may not use (12 atoms): 11 s on 4 vCPUs (AMD EPYC).", "r²SCAN+U single point, 8 runs (12 atoms): from 10 s (144 k-points, light settings) to 21 s (144 k-points, spin-polarised, light settings) on 4 vCPUs (AMD EPYC), summing to 2.0 min.", "r²SCAN+U single point, 19 runs (spin-polarised): from 11 s (24 atoms, 80 k-points, light settings) to 37 s (24 atoms, 144 k-points) on 16 vCPUs (AMD EPYC), summing to 5.0 min.", "r²SCAN+U relaxation, 4 runs (spin-polarised): from 16 s (12 atoms, 144 k-points, 7 steps) to 69 s (24 atoms, 144 k-points, 10 steps) on 16 vCPUs (AMD EPYC), summing to 2.8 min.", "r²SCAN+U single point with band energies, 3 runs (24 atoms, 144 k-points, spin-polarised): from 26 s (bands at 15 k-points) to 57 s (bands at 155 k-points) on 16 vCPUs (AMD EPYC), summing to 1.9 min.", "The learned potential PET-OMat, relaxations of the shaken end members, with the choice of their supercell (96 atoms): 56 s on 4 vCPUs (AMD EPYC).", "icet and the learned potential PET-OMat, search for a special quasirandom structure, and its relaxation to start DFT from, 2 runs (96 atoms): 70 to 82 s each on 4 vCPUs (AMD EPYC).", "r²SCAN+U relaxation, unconverged (96 atoms, 12 k-points, spin-polarised, 6 steps): 7.1 min on 16 vCPUs (Intel Xeon).", "HSE06 single point with band energies (96 atoms, 4 k-points, bands at 3 k-points, spin-polarised): 16 min on 32 vCPUs (Intel Xeon).", "Together these used 30 vCPU-hours.", "Of these, the runs added for a random alloy's supercell (methods run: r²SCAN+U, a learned potential, HSE06) used 29 vCPU-hours.", "A calculation may also rest on runs that weren't added for it.", "Its runs, timed or not, include those on its pure end members."]}}